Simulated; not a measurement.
{"formula": "Y2ScMg", "space_group": "P4/mmm", "property": "optical response and colour of a metal", "method": {"name": "r²SCAN", "program": "dft", "known_error": "In our tests on 21 metals, its reflectance near 633 nm missed the measured one by 4 percentage points in the median, but by 19 to 28 in copper, TiN and AuAl₂, and in an earlier test by 38 in VN."}, "notes": ["The spectrum is that of independent particles, without local fields or spin–orbit coupling. The free electrons' damping isn't calculated, but taken as 0.1 eV. The transitions between bands are smeared by 0.1 eV, and their lifetimes, which would smooth peaks and dips, are left out.", "A reflectance is a flat surface's at normal incidence, and the colour is that of its mirror reflection in daylight. They and ε are means over polarisations. The film is free-standing and has that mean ε, and the sunlight is AM1.5G. The sphere is far smaller than the wavelength, and a value for a range is a mean over photon energy. The dip is the lowest clear local minimum from 390 to 750 nm, and its place is only rough.", "These are the figures of the magnetic order that is given, and can change much with that order. The plasma energy and colour can be far off if the moments are false.", "The lowest plasmon is taken as the first energy at which ε₁ rises through zero with an ε₂ under 2, or under 5 if that zero is sharp. The strongest peak of energy loss can lie far higher. Over 8 eV ε₁ often grazes zero, so the plasmon can be many eV wide, and another zero could have counted. Its energy hasn't been tested against measurement.", "The remaining notes are on the crystal's structure and ground state.", "r²SCAN can give a metal moments that are too large, or that the real one lacks, and can choose the wrong order."], "structure": {"cell": {"a": 3.657, "c": 8.558}, "sites": [["Y", "2g", 0, 0, 0.2554], ["Sc", "1c", 0.5, 0.5, 0], ["Mg", "1d", 0.5, 0.5, 0.5]], "relaxed_in": "r²SCAN", "starting_structure": "a calculated one from the Alexandria database"}, "values": {"unscreened_plasma_energy_of_free_electrons_eV": 2.37, "least_unscreened_plasma_energy_over_polarisations_eV": 2.13, "polarisation_of_plasmon_and_onset": "across c", "lowest_plasmon_eV": 11.91, "interband_onset_eV": null, "reflectance_percent": {"450 nm": 52, "550 nm": 51, "633 nm": 47, "650 nm": 48}, "permittivity_at_633_nm": {"ε1": 0.25, "ε2": 14}, "dip_in_reflectance": {"wavelength_nm": 610, "reflectance_percent": 47}, "interband_ε2": {"0.5 eV": 82, "0.75 eV": 42, "1 eV": 31, "1.25 eV": 21, "1.5 eV": 15, "2 eV": 14, "3 eV": 9.7, "5 eV": 4.4}, "colour_CIELAB": {"L*": 76, "a*": -2, "b*": -2, "C*": 3}, "sunlight_absorbed_by_an_opaque_piece_percent": 44, "daylight_through_a_10_nm_film_percent": 30, "width_of_hyperbolic_range_eV": 0.0, "absorption_of_a_small_sphere_in_water_um2_per_um3": {"400 to 700 nm": 21, "700 to 1350 nm": 7.8}, "mean_interband_ε2_from_800_to_2500_nm": 34}, "ground_state": {"method": "r²SCAN", "program": "dft", "energy_above_hull_meV_per_atom": 44, "magnetic_order": "ferromagnetic"}, "notes_on_the_results": {"notes": ["The free electrons' plasma energy is 2.37 eV (2.5 across c and 2.1 along c). The plasmon is given for light polarised across c, where the crystal conducts best. That polarisation's ε₁ first rises through zero at 0.24 eV, but with an ε₂ of 108 that is too damped to count as a plasmon. The lowest zero that is sharp, or has little loss, is the plasmon at 11.91 eV.", "Up to 8 eV, the mean ε₂ of the transitions between bands has a local peak of 4.7 at 6.4 eV. For light polarised across c, the ε₂ of the transitions between bands is already over 1 at 0.3 eV, the lowest energy that is looked at, so no onset is given. A clear window, in which it stays under 1 just above the plasmon, is looked for only where the plasmon lies under 5 eV.", "At 633 nm, by axis, ε is −1.0 + 13i across c and 2.8 + 14i along c. Depending on the polarisation, it reflects 49% across c and 45% along c, a contrast of 4 points.", "The absorption of a small sphere of it in water has no strong, clear peak between 0.5 and 5 eV, but rises to 97 μm² per μm³ by 5 eV. The sphere's plasmon needs ε₁ near −3.5 and a small ε₂.", "From 1.64 eV to 2.04 eV, ε₁ is negative for one polarisation and positive for another, and that is the widest of several such stretches. But to count as hyperbolic it has to be larger in size than ε₂ in both, and no such range is 0.05 eV wide. Within that stretch it comes nearest at 1.71 eV, where ε is −2.0 + 15i across c and 1.7 + 12i along c."]}, "run_times": {"this_property": ["r²SCAN single point with independent-particle optics (4 atoms, 1,960 k-points, 980-point k-mesh for the optics, 71 bands, k·p interpolation between the k-points, spin-polarised): 78 s on 4 vCPUs (AMD EPYC)."]}}